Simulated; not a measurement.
{"formula": "Pd4Ga", "space_group": "Fdd2", "property": "orbital make-up of the electronic states", "method": {"name": "r²SCAN, with Löwdin's projections of the states", "program": "our DFT code", "known_error": "In our tests on 61 crystals, our DFT code and VASP agreed within 0.05 eV on a centre and 1 point on a share nine times in ten, but another choice of orbitals often changes a share by 10 to 60% of itself, and typically moves a centre by 0.1 eV, or by 0.3 for an early metal's d and 0.7 for a metal's p."}, "notes": ["Our DFT code projects the states on free atoms' orbitals, made orthogonal by Löwdin's method, and our own script averages over energy, so counts and shares are approximate.", "A shell's centre is the mean energy of the middle 80% of its filled states, over all its element's atoms, and its marks are the means around their 10% and 90% points. Its count includes its share of the bonds, so a formally empty shell has one too.", "Energies are from the Fermi level, and states are counted down to −12 eV, or −17 for Ga 4s and Ga 4p. A shell may have gaps between its marks, so its centre is a mean and needn't be a level. Weight in a distant band can pull a mark far out, and the centre too.", "Densities of states are of both spins, and are converged to about 5%, except beside narrow peaks and in dips. Those at the Fermi level are averaged over about 0.1 eV, so beside a steep edge they take in its tail.", "The rest of the states lies in shells that aren't named, such as most elements' outer s, or in no orbital, as between the atoms. Most metals' empty p shells aren't projected on, so their neighbours' counts and shares take in part of that weight."], "structure": {"cell": {"a": 9.521, "b": 13.107, "c": 4.783}, "sites": [["Pd", "16b", 0.0345, 0.197, 0], ["Pd", "16b", 0.0384, 0.0976, 0.5037], ["Ga", "8a", 0, 0, 0.034]], "relaxed_in": "r²SCAN", "starting_structure": "a calculated one from the Alexandria database"}, "values": {"filled_shells": {"Pd 4d": {"electrons_per_atom": 9.3, "centre_eV": -2.66, "lower_mark_eV": -4.6, "upper_mark_eV": -0.7}, "Ga 4s": {"electrons_per_atom": 1.2, "centre_eV": -7.01, "lower_mark_eV": -8.3, "upper_mark_eV": -1.9}, "Ga 4p": {"electrons_per_atom": 2.0, "centre_eV": -3.78, "lower_mark_eV": -5.4, "upper_mark_eV": -1.2}}, "states_at_the_fermi_level_per_eV_per_atom": 0.46, "mean_states_per_eV_per_atom_in_ranges_from_the_fermi_level": {"−1.5 to 0 eV": 1.31, "−0.3 to 0 eV": 0.59, "0 to 0.3 eV": 0.43, "0 to 1.5 eV": 0.36}, "shares_at_the_fermi_level_percent": {"Pd 4d": 73, "Ga 4p": 12, "Ga 4s": 4, "the rest": 11}, "states_at_the_fermi_level_per_eV_per_atom_of_its_element": {"Pd 4d": 0.42, "Ga 4s": 0.083, "Ga 4p": 0.28}}, "ground_state": {"method": "r²SCAN", "program": "our DFT code", "energy_above_hull_meV_per_atom": 69, "magnetic_order": "none"}, "notes_on_the_results": {"notes": ["Within 1.5 eV of the Fermi level the density of states, per eV and atom and averaged over about 0.1 eV, is highest (1.97) at −0.45 eV. Within 1.5 eV of the Fermi level it is lowest (0.31) at +1.40 eV."]}, "run_times": {"this_property": ["Our DFT code, r²SCAN single point with density of states (10 atoms, 9×9×9 k-mesh, 16×16×16 k-mesh for the density of states): 91 s on 16 vCPUs (AMD EPYC)."]}}